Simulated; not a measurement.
{"formula": "Hf2Ti2Nb3", "space_group": "R-3m", "property": "relaxed structure and formation energy", "method": {"name": "r²SCAN", "program": "dft", "known_error": "On alloys and other crystals with few anions or none in our tests, it missed measured formation enthalpies by 0.05 eV per atom and volumes by 1.5% on average. Its competing phases and elements may have used any of our builds. Put on one zero, their energies agreed within 0.13 meV per atom in nine of ten, but about one magnetic run in fifty ended in another state."}, "notes": ["A learned potential took the relaxation's first steps, and DFT finished it. No distortion of lower symmetry was looked for, except any that an order of spins or orbitals brings, so the crystal may be unstable against one.", "The values with spin–orbit coupling rest on a further run, with no atom moved and the spins started along c. All the others leave it out.", "The hull is built from a list of measured and predicted phases of these elements, in the same method. Most of those were relaxed by a learned potential and then loosely by DFT, which in a few left the potential's cell as it was.", "In our tests the cohesive energies of 22 transition metals missed by 0.4 eV per atom on average, and a compound carries its elements' errors in proportion.", "The states at the Fermi level are averaged over about 0.1 eV.", "A label such as Nb1 counts that element's sites, in the structure's order.", "The formation energy is relative to hcp Hf, ω-Ti (lower in r²SCAN than its usual form) and bcc Nb.", "Our list of phases has no other structure of this formula, so none was compared.", "r²SCAN can give a metal moments that are too large, or that the real one lacks, and can choose the wrong order."], "values": {"formation_energy_eV_per_atom": 0.075, "energy_above_hull_meV_per_atom": 83, "cohesive_energy_eV_per_atom": 5.84, "band_gap_eV": 0.0, "states_at_fermi_level_per_eV_per_atom": 1.25, "unenhanced_sommerfeld_coefficient_mJ_per_K2_per_mol_of_atoms": 2.95, "density_g_per_cm3": 9.09, "volume_Å3_per_atom": 19.1, "magnetic_order": "antiferromagnetic", "kind_of_order_is_decided_in_this_method": true, "net_moment_μB_per_formula_unit": 0.0, "formation_energy_with_spin_orbit_eV_per_atom": 0.07, "band_gap_with_spin_orbit_eV": 0.0, "states_at_fermi_level_with_spin_orbit_per_eV_per_atom": 1.27, "dimensions_of_bonding": 3, "is_polar": false, "nearest_neighbours_Å": {"Nb–Nb": 2.82, "Ti–Nb": 2.86, "Hf–Ti": 2.89}, "neighbours": {"Hf": "4 Ti (1 at 2.89 and 3 at 2.92 Å), 9 Nb (3 at 2.94, 3 at 3.30 and 3 at 3.36 Å) and 1 Hf at 3.01 Å", "Ti": "7 Nb (3 at 2.86, 1 at 2.96 and 3 at 3.50 Å), 4 Hf (1 at 2.89 and 3 at 2.92 Å) and 3 Ti at 3.26 Å", "Nb1": "6 Ti at 2.86 Å, 2 Nb at 3.11 Å and 6 Hf at 3.36 Å", "Nb2": "4 Nb (3 at 2.82 and 1 at 3.11 Å), 6 Hf (3 at 2.94 and 3 at 3.30 Å) and 4 Ti (1 at 2.96 and 3 at 3.50 Å)"}, "lowest_mixture_of_other_formulas": [{"formula": "HfTi2", "space_group": "P6/mmm", "share_of_atoms": 0.429, "formation_energy_eV_per_atom": -0.017, "structure_is_from": "OQMD"}, {"formula": "Nb", "share_of_atoms": 0.429}, {"formula": "Hf", "share_of_atoms": 0.143}], "energy_above_that_mixture_meV_per_atom": 83}, "structure": {"cell": {"a": 4.704, "c": 20.927}, "sites": [["Hf", "6c", 0, 0, 0.428], ["Ti", "6c", 0, 0, 0.2901], ["Nb", "3a", 0, 0, 0], ["Nb", "6c", 0, 0, 0.1486]], "relaxed_in": "r²SCAN", "before_relaxation": {"source": "a calculated one from the Alexandria database", "space_group": "R-3m", "cell": {"a": 4.646, "c": 21.285}, "sites": [["Hf", "6c", 0, 0, 0.4279], ["Ti", "6c", 0, 0, 0.2944], ["Nb", "3a", 0, 0, 0], ["Nb", "6c", 0, 0, 0.147]]}}, "run_times": {"relaxation_and_ground_state": ["The learned potential PET-MAD, first guess at the structure, which DFT may not use (7 atoms): 16 s on 4 vCPUs (AMD EPYC).", "r²SCAN single point, 27 runs: from 10 s (7 atoms, 256 k-points, light settings) to 50 s (14 atoms, 128 k-points, spin-polarised, light settings) on 4 vCPUs, summing to 10 min.", "r²SCAN single point, 3 runs (spin-polarised): from 17 s (14 atoms, 432 k-points) to 40 s (7 atoms, 864 k-points) on 16 vCPUs, summing to 81 s.", "r²SCAN relaxation, 6 runs (spin-polarised): from 12 s (7 atoms, 320 k-points, 8 steps) to 41 s (14 atoms, 169 k-points, 11 steps) on 16 vCPUs, summing to 2.5 min.", "r²SCAN single point with band energies (14 atoms, 432 k-points, bands at 88 k-points, spin-polarised): 72 s on 16 vCPUs (Intel Xeon).", "r²SCAN single point with density of states (14 atoms, 100 k-points, 800-point k-mesh for the density of states, spin-polarised): 19 s on 16 vCPUs (AMD EPYC).", "r²SCAN+SOC single point with density of states (14 atoms, 100 k-points, 800-point k-mesh for the density of states): 35 s on 16 vCPUs (AMD EPYC).", "Together these used 2.3 vCPU-hours."]}}